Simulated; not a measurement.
{"formula": "CaCuZn11", "space_group": "C2/m", "property": "Bader charges", "method": {"name": "r²SCAN, with Bader's analysis of the density", "program": "our DFT code", "known_error": "In our tests on over 100 crystals, our DFT code's and VASP's mean charges of an element differed by 0.01 e in the median, and by about 0.3 e at most, in perchlorates, where our DFT code's match a calculation with all the electrons."}, "notes": ["Sites are numbered by element in the order of the structure's list, and are given only where an element's atoms differ by 0.05 e or more.", "A Bader charge is not an oxidation state: in a salt it's usually smaller, and in an alloy it also counts how the atoms share the space.", "Our own script averages the atoms' charges, and gives any maximum of the density on a bond between two like atoms of a non-metal or metalloid to those atoms.", "Electrons between the atoms, as in an electride, count as an atom's unless the density has a maximum there."], "values": {"mean_charges_e": {"Ca": 1.35, "Cu": -0.32, "Zn": -0.09}, "charges_of_unlike_sites_e": {"Zn1": -0.09, "Zn2": -0.15, "Zn3": -0.13, "Zn4": -0.03}, "mean_basin_volumes_Å3": {"Ca": 13.5, "Cu": 14.1, "Zn": 15.3}}, "structure": {"cell": {"a": 5.032, "b": 12.491, "c": 6.72, "beta": 111.91}, "sites": [["Ca", "2a", 0, 0, 0], ["Cu", "2d", 0, 0.5, 0.5], ["Zn", "2c", 0, 0, 0.5], ["Zn", "4e", 0.25, 0.25, 0], ["Zn", "8j", 0.108, 0.3904, 0.2234], ["Zn", "8j", 0.1875, 0.1749, 0.3568]], "relaxed_in": "r²SCAN", "starting_structure": "a calculated one from the Alexandria database"}, "ground_state": {"method": "r²SCAN", "program": "our DFT code", "energy_above_hull_meV_per_atom": 43, "magnetic_order": "none"}, "run_times": {"this_property": ["Our DFT code, r²SCAN single point with Bader charges (13 atoms, 450 k-points): 26 s on 16 vCPUs (AMD EPYC)."]}}